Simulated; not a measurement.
{"formula": "Nb5V", "space_group": "C2/m", "property": "Bader charges", "method": {"name": "r²SCAN, with Bader's analysis of the density", "program": "our DFT code", "known_error": "In our tests on over 100 crystals, our DFT code's and VASP's mean charges of an element differed by 0.01 e in the median, and by about 0.3 e at most, in perchlorates, where our DFT code's match a calculation with all the electrons."}, "notes": ["A Bader charge is not an oxidation state: in a salt it's usually smaller, and in an alloy it also counts how the atoms share the space.", "Our own script averages the atoms' charges, and gives any maximum of the density on a bond between two like atoms of a non-metal or metalloid to those atoms.", "Electrons between the atoms, as in an electride, count as an atom's unless the density has a maximum there.", "The remaining notes are on the crystal's structure and ground state.", "r²SCAN can give a metal moments that are too large, or that the real one lacks, and can choose the wrong order."], "caution": "The crystal's structure or ground state is in some doubt; see the notes after the results.", "values": {"mean_charges_e": {"Nb": -0.04, "V": 0.18}, "mean_basin_volumes_Å3": {"Nb": 18.1, "V": 14.2}}, "structure": {"cell": {"a": 10.305, "b": 3.28, "c": 6.524, "beta": 108.15}, "sites": [["Nb", "2a", 0, 0, 0], ["Nb", "4i", 0.3334, 0, 0.6642], ["Nb", "4i", 0.337, 0, 0.171], ["V", "2c", 0, 0, 0.5]], "relaxed_in": "r²SCAN", "starting_structure": "a calculated one from the Alexandria database"}, "ground_state": {"method": "r²SCAN", "program": "our DFT code", "energy_above_hull_meV_per_atom": 37, "magnetic_order": "antiferromagnetic"}, "notes_on_the_results": {"notes": ["The remaining notes are on the crystal's structure and ground state.", "A non-collinear magnetic order, of which none was calculated, is likely to be lower.", "In its magnetic order, a distortion strains the crystal by up to 0.2%, which is averaged out in the structure that is given."]}, "run_times": {"this_property": ["Our DFT code, r²SCAN single point with Bader charges (24 atoms, 256 k-points, spin-polarised): 3.5 min on 16 vCPUs (AMD EPYC)."]}}